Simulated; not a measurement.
{"formula": "Pt5Au3", "space_group": "Cmmm", "property": "Mössbauer parameters", "of": {"nucleus": "197Au"}, "method": {"name": "r²SCAN", "program": "dft", "known_error": "Those of linear gold(I) were 11 to 38% too small, and those of square-planar gold(III) up to 1.9 mm/s off, most of all where the measured one is near zero."}, "notes": ["Spin–orbit coupling is left out, which can move the gradients at and beside Pt and Au. In our tests it moved some heavy elements' by next to nothing, and Bi's in Bi₂Se₃ by over half."], "caution": "Some of these results are doubtful; see the notes after them.", "values": {"sites": {"Au1": {"isomer_shift_mm_per_s": null, "quadrupole_splitting_mm_per_s": 0.28, "Vzz_1e21_V_per_m2": 2.57, "asymmetry": 0.37, "Vzz_axis": "along c"}, "Au2": {"isomer_shift_mm_per_s": null, "quadrupole_splitting_mm_per_s": -0.2, "Vzz_1e21_V_per_m2": -1.8, "asymmetry": 0.35, "Vzz_axis": "along a"}}}, "structure": {"cell": {"a": 8.104, "b": 8.01, "c": 3.96}, "sites": [["Pt", "2a", 0, 0, 0], ["Pt", "4e", 0.25, 0.25, 0], ["Pt", "4h", 0.2411, 0, 0.5], ["Au", "2b", 0.5, 0, 0], ["Au", "4j", 0, 0.2531, 0.5]], "relaxed_in": "r²SCAN", "starting_structure": "a guess, made by putting other elements into a known structure and scaling its cell"}, "ground_state": {"method": "r²SCAN", "program": "dft", "energy_above_hull_meV_per_atom": 67, "magnetic_order": "none"}, "notes_on_the_results": {"notes": ["The parameters are for atoms at rest. Velocities are for the γ ray of 77.3 keV. The splitting has the sign of eQVzz, for the ground level's tabulated quadrupole moment Q of +547 mb (Stone, IAEA, INDC(NDS)-0833, 2021). A site's number counts its element's sites in the structure's order.", "At Au1 the isomer shift comes out as −0.53 mm/s.", "At Au2 the isomer shift comes out as −0.59 mm/s.", "At Au2, a coarser mesh of k-points changes the quadrupole splitting by 0.01 mm/s.", "By Löwdin's projections in the DFT code, Au1's d orbitals hold 9.69 electrons, and dxy + dx²−y² − (dxz + dyz)/2 − dz² is 0.00, with z along the axis of Vzz; Au2's d orbitals hold 9.68 electrons, and dxy + dx²−y² − (dxz + dyz)/2 − dz² is 0.00, with z along the axis of Vzz. These counts move charge from anions to cations, so they compare only between sites with like neighbours, and to about 0.03 electron. A positive imbalance makes Vzz more positive, but uneven p orbitals, which aren't counted, often outweigh it.", "The isomer shift is against a source in Pt, from the density at the nucleus by a straight line that is fitted to the measured shifts of 12 sites. It misses those by nearly a fifth of their range, so the shift isn't given as a value."]}, "run_times": {"this_property": ["r²SCAN single point with electric field gradients (8 atoms, 3,000 k-points): 82 s on 4 vCPUs (Intel Xeon).", "r²SCAN single point with electric field gradients on a coarser k-mesh as a check (8 atoms, 1,440 k-points): 38 s on 4 vCPUs (Intel Xeon).", "r²SCAN single point (8 atoms, 700 k-points): 40 s on 4 vCPUs (AMD EPYC).", "Together these used 11 vCPU-minutes."]}}